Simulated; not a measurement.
{"material": "amorphous Si₉₅Al₅ oxynitride with 52% N", "family": "silicate glasses and oxynitrides", "design": {"base": "Si", "second": "Al", "second_percent": 5, "third": null, "third_percent": 0, "fourth": null, "fourth_percent": 0, "nitrogen": 52}, "nominal_atomic_percent": {"Al": 1.95, "N": 31.75, "O": 29.3, "Si": 37.0}, "method": "One cell of this glass, which learned potentials quenched from the melt and DFT then relaxed. One cell's values scatter about the glass's. Springs kept the hot anions from pairing. So fast a quench leaves more disorder than a real glass has, and the composition may really crystallise or unmix. VASP then calculated the cells in r²SCAN+rVV10 at one k-point, without spin. A cell counts as relaxed if no force is over 0.15 eV/Å. A learned potential proposes how the ions follow a strain or a field, and directions in which it slides are pinned. That can leave one cell's modulus a fifth too high. The moduli are Voigt's averages, an upper bound. Neighbours are counted within 1.32 times the cation's usual distance to its three nearest anions, and their means are over the cations. The mean bond length averages each kind of bond's median. The formation energy is from the elements' crystals and molecules, whose runs had their own cutoff and k-meshes, with no correction. The electrons' responses are plain r²SCAN's. The spectrum is of independent electrons on a finer mesh, with the empty bands raised by HSE06's shift. Tauc's line is fitted where α is 30,000 to 200,000 per cm, and no gap is given where it ends well below the cells' lowest transitions. The index is at 633 nm, from ε∞ in a finite field, with that spectrum's dispersion.", "check_against_measurements": {"summary": "Against measurements on dense films and bulk glasses of oxides and oxynitrides, this method's mean error, and its root-mean-square error in a change, were: density 1% low and 5% (45 cases); Young's modulus 18% low and 21% (29 cases); index 1% high and 3% (34 cases); dielectric constant κ 3% low and 37% (76 cases); Tauc gap 13% low and 23% (31 cases, and 1 with no value). Over amorphous materials of all sorts, they were 1% high and 2% for 50 bond lengths, and 1% high and 13% for 53 coordination numbers. No formation energy or thermal conductivity was compared.", "properties": {"density": {"bar": "met", "least_change_taken_as_resolved": "12%"}, "Young's modulus": {"bar": "missed, with an error in a change of 21% (23% among films), against a bar of 11% and 64% for predicting no change", "least_change_taken_as_resolved": "26%"}, "refractive index": {"bar": "missed, with an error in a change of 4.1% among films, against a bar of 3.5% and 19% for predicting no change", "least_change_taken_as_resolved": "7%"}, "dielectric constant κ": {"bar": "missed, with an error in a change of 37% (45% among films), against a bar of 15% and 90% for predicting no change", "least_change_taken_as_resolved": "57%"}, "Tauc gap": {"bar": "missed, with an error in a change of 23%, against a bar of 9% and 39% for predicting no change", "least_change_taken_as_resolved": "26%"}, "mean bond length": {"bar": "missed, with an error in a change of 2.7% among films, against a bar of 2% and 22% for predicting no change", "least_change_taken_as_resolved": "4%"}, "mean coordination number": {"bar": "missed, with an error in a change of 13% (15% among films), against a bar of 10% and 69% for predicting no change", "least_change_taken_as_resolved": "17%"}}}, "atoms_in_the_cell": {"Al": 2, "N": 32, "O": 29, "Si": 37}, "density_g_per_cm3": 2.721, "youngs_modulus_gpa": 160.812, "mean_coordination": 3.974, "mean_bond_length_angstrom": 1.703, "formation_energy_ev_per_atom": -1.883, "bulk_modulus_gpa": 102.201, "shear_modulus_gpa": 64.961, "failures": [], "structure_from_the_learned_potential": {"cubic_cell_side_angstrom": 10.694, "positions_angstrom": {"Al": [[4.137, 4.998, 6.173], [0.053, 0.593, 6.361]], "N": [[1.201, 3.603, 8.327], [5.998, 7.4, 9.845], [0.562, 10.046, 5.043], [6.139, 8.421, 7.267], [4.077, 1.298, 5.673], [6.92, 1.879, 5.055], [7.977, 0.509, 2.978], [0.317, 9.938, 10.484], [9.476, 2.966, 3.749], [10.66, 0.655, 2.482], [1.669, 7.498, 0.493], [4.358, 4.146, 2.181], [8.596, 8.055, 8.663], [5.399, 3.725, 6.274], [0.139, 5.079, 10.424], [9.87, 5.759, 7.84], [2.046, 1.325, 9.711], [1.453, 9.463, 2.249], [5.869, 6.54, 2.172], [2.08, 5.0, 1.76], [4.111, 8.897, 4.95], [7.064, 5.835, 8.198], [9.268, 8.934, 1.806], [4.254, 8.615, 1.299], [8.121, 4.205, 6.022], [6.525, 10.275, 0.892], [6.393, 1.458, 7.598], [10.192, 6.097, 1.844], [3.912, 5.685, 4.332], [8.978, 3.712, 8.769], [2.741, 3.88, 6.052], [9.32, 1.752, 6.299]], "O": [[1.896, 7.517, 5.496], [3.838, 2.536, 8.097], [8.197, 10.244, 6.799], [6.456, 4.461, 3.882], [4.094, 6.067, 0.224], [0.724, 7.83, 8.694], [4.407, 6.313, 7.318], [9.909, 1.631, 10.11], [2.769, 9.434, 9.65], [8.742, 3.629, 0.761], [1.352, 1.893, 5.99], [10.149, 8.082, 6.454], [2.63, 0.481, 3.877], [6.898, 8.894, 2.99], [2.478, 3.002, 3.702], [10.623, 7.705, 3.89], [0.274, 0.175, 8.012], [3.747, 0.403, 0.978], [6.319, 10.115, 5.173], [8.235, 6.136, 0.079], [5.114, 0.257, 3.242], [7.248, 10.204, 9.156], [0.008, 4.121, 5.871], [6.215, 7.306, 4.846], [7.192, 1.968, 10.1], [2.694, 7.371, 3.004], [4.781, 0.504, 9.421], [8.293, 6.769, 3.387], [3.22, 3.723, 10.266]], "Si": [[6.635, 0.589, 4.03], [1.344, 8.646, 9.927], [4.01, 10.635, 4.583], [5.283, 5.215, 3.081], [9.371, 5.141, 0.674], [0.95, 5.987, 0.948], [5.148, 7.225, 0.666], [1.255, 3.515, 6.642], [0.408, 0.672, 9.522], [9.343, 1.515, 3.103], [6.821, 7.351, 3.335], [7.741, 1.147, 6.523], [2.578, 2.824, 9.09], [8.648, 2.686, 10.081], [10.532, 4.535, 8.864], [10.032, 7.438, 7.927], [6.368, 0.842, 9.233], [5.715, 8.658, 5.633], [9.414, 3.227, 5.385], [2.921, 4.458, 3.152], [7.567, 9.233, 7.928], [2.785, 2.373, 5.192], [8.342, 4.871, 7.596], [0.475, 8.35, 5.25], [5.006, 10.174, 1.482], [6.717, 3.616, 5.262], [7.612, 6.868, 9.502], [9.599, 7.416, 2.701], [10.678, 9.909, 1.448], [7.74, 9.81, 1.921], [4.975, 2.219, 6.944], [3.496, 4.69, 0.801], [2.581, 8.314, 1.717], [1.156, 10.559, 3.521], [3.324, 0.232, 10.09], [3.189, 7.412, 4.518], [5.687, 6.913, 8.089]]}}, "structure_relaxed_by_dft": {"cubic_cell_side_angstrom": 10.697, "positions_angstrom": {"Al": [[4.132, 4.994, 6.174], [0.049, 0.589, 6.36]], "N": [[1.202, 3.602, 8.325], [5.998, 7.391, 9.846], [0.563, 10.048, 5.041], [6.152, 8.425, 7.271], [4.082, 1.301, 5.68], [6.915, 1.885, 5.051], [7.975, 0.516, 2.974], [0.314, 9.936, 10.485], [9.47, 2.988, 3.732], [10.656, 0.656, 2.492], [1.662, 7.5, 0.498], [4.364, 4.144, 2.185], [8.604, 8.053, 8.666], [5.4, 3.729, 6.277], [0.136, 5.079, 10.428], [9.871, 5.76, 7.846], [2.042, 1.324, 9.712], [1.469, 9.481, 2.241], [5.868, 6.553, 2.18], [2.083, 5.003, 1.764], [4.119, 8.894, 4.959], [7.07, 5.838, 8.199], [9.274, 8.935, 1.816], [4.253, 8.62, 1.297], [8.125, 4.204, 6.024], [6.534, 10.26, 0.891], [6.397, 1.456, 7.593], [10.192, 6.093, 1.849], [3.899, 5.678, 4.326], [8.98, 3.712, 8.772], [2.745, 3.862, 6.056], [9.324, 1.751, 6.266]], "O": [[1.892, 7.511, 5.504], [3.845, 2.536, 8.111], [8.209, 10.246, 6.797], [6.456, 4.485, 3.895], [4.093, 6.066, 0.23], [0.726, 7.829, 8.695], [4.41, 6.327, 7.304], [9.907, 1.627, 10.121], [2.766, 9.434, 9.65], [8.745, 3.623, 0.757], [1.341, 1.89, 5.982], [10.145, 8.084, 6.452], [2.633, 0.489, 3.895], [6.908, 8.901, 3.017], [2.473, 3.001, 3.703], [10.64, 7.704, 3.887], [0.266, 0.181, 8.014], [3.757, 0.413, 0.971], [6.313, 10.131, 5.183], [8.235, 6.132, 0.088], [5.111, 0.255, 3.241], [7.255, 10.211, 9.156], [0.013, 4.129, 5.863], [6.22, 7.308, 4.857], [7.184, 1.973, 10.101], [2.7, 7.392, 3.016], [4.78, 0.493, 9.41], [8.297, 6.774, 3.399], [3.212, 3.73, 10.269]], "Si": [[6.633, 0.593, 4.026], [1.342, 8.643, 9.933], [4.018, 10.636, 4.599], [5.283, 5.22, 3.079], [9.374, 5.135, 0.682], [0.95, 5.983, 0.953], [5.147, 7.23, 0.666], [1.254, 3.517, 6.638], [0.408, 0.668, 9.529], [9.339, 1.527, 3.102], [6.825, 7.353, 3.344], [7.745, 1.147, 6.509], [2.576, 2.824, 9.091], [8.644, 2.684, 10.077], [10.535, 4.535, 8.866], [10.035, 7.437, 7.926], [6.365, 0.844, 9.226], [5.72, 8.664, 5.642], [9.42, 3.24, 5.37], [2.92, 4.455, 3.15], [7.579, 9.236, 7.93], [2.781, 2.356, 5.188], [8.345, 4.868, 7.596], [0.475, 8.355, 5.251], [5.009, 10.177, 1.468], [6.717, 3.619, 5.266], [7.619, 6.867, 9.509], [9.604, 7.415, 2.708], [10.687, 9.91, 1.451], [7.742, 9.807, 1.932], [4.976, 2.224, 6.949], [3.501, 4.687, 0.806], [2.584, 8.317, 1.717], [1.16, 10.565, 3.519], [3.322, 0.233, 10.087], [3.193, 7.407, 4.529], [5.695, 6.915, 8.087]]}}, "run_times": ["melt and quench on the learned potential PET-MAD-S 1.6 (with VASP's single points, to correct its pressure), 6 runs (100 to 103 atoms): 3,678 to 7,796 s each on 4 vCPUs (Intel Xeon).", "r²SCAN+rVV10 relaxation in VASP, 6 runs (100 to 103 atoms): 203 to 401 s each on 16 vCPUs (AMD EPYC).", "r²SCAN response to a field in VASP, 4 runs (100 to 103 atoms): 481 to 1,206 s each on 16 vCPUs (AMD EPYC, Intel Xeon).", "r²SCAN+rVV10 force constants in VASP, 4 runs (100 to 103 atoms): 347 to 858 s each on 16 vCPUs (AMD EPYC, Intel Xeon).", "r²SCAN+rVV10 elastic constants in VASP, 6 runs (100 to 103 atoms): 566 to 993 s each on 16 vCPUs (AMD EPYC, Intel Xeon).", "HSE06 levels in VASP, 4 runs (100 to 103 atoms): 84 to 143 s each on 16 vCPUs (AMD EPYC, Intel Xeon).", "r²SCAN optical spectrum in VASP, 4 runs (100 to 103 atoms): 413 to 658 s each on 16 vCPUs (AMD EPYC, Intel Xeon)."]}